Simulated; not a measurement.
{"formula": "Ba4YSn3O12", "space_group": "Im-3m", "property": "Bader charges", "method": {"name": "r²SCAN, with Bader's analysis of the density", "program": "our DFT code", "known_error": "In our tests on over 100 crystals, our DFT code's and VASP's mean charges of an element differed by 0.01 e in the median, and by about 0.3 e at most, in perchlorates, where our DFT code's match a calculation with all the electrons."}, "notes": ["A Bader charge is not an oxidation state: in a salt it's usually smaller, and in an alloy it also counts how the atoms share the space.", "Our own script averages the atoms' charges, and gives any maximum of the density on a bond between two like atoms of a non-metal or metalloid to those atoms.", "Electrons between the atoms, as in an electride, count as an atom's unless the density has a maximum there.", "The values leave out spin–orbit coupling.", "The remaining notes are on the crystal's structure and ground state.", "Without a U, r²SCAN can turn an insulating oxide or halide with moments into a metal.", "r²SCAN can give a metal moments that are too large, or that the real one lacks, and can choose the wrong order."], "caution": "The crystal's structure or ground state is in some doubt; see the notes after the results.", "structure": {"cell": {"a": 8.41}, "sites": [["Ba", "8c", 0.25, 0.25, 0.25], ["Y", "2a", 0, 0, 0], ["Sn", "6b", 0, 0.5, 0.5], ["O", "12d", 0.25, 0, 0.5], ["O", "12e", 0.262, 0, 0]], "relaxed_in": "r²SCAN", "starting_structure": "a calculated one from the Alexandria database"}, "values": {"mean_charges_e": {"Ba": 1.59, "Y": 2.21, "Sn": 2.56, "O": -1.35}, "mean_basin_volumes_Å3": {"Ba": 22.7, "Y": 11.5, "Sn": 9.7, "O": 13.9}}, "ground_state": {"method": "r²SCAN", "program": "our DFT code", "energy_above_hull_meV_per_atom": 22, "magnetic_order": "ferromagnetic", "kind_of_order_is_decided_in_this_method": false}, "notes_on_the_results": {"notes": ["The remaining notes are on the crystal's structure and ground state.", "The magnetic order is undecided, since the lowest states are too close to rank with confidence.", "The ground state's Fermi level lies about 0.2 eV below a gap of about 3.5 eV, with 1 hole between them for every 20 atoms. A functional without exact exchange, or a high symmetry, can spread out a carrier that the real crystal traps."]}, "run_times": {"this_property": ["Our DFT code, r²SCAN single point with Bader charges (20 atoms, 7×7×7 k-mesh, spin-polarised): 20 s on 16 vCPUs (AMD EPYC)."]}}